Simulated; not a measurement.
{"formula": "RbCuRuF6", "space_group": "C2/c", "property": "magnetic ground state among collinear orders", "method": {"name": "r²SCAN", "program": "dft", "known_error": "On insulators without a U in our tests, it told rightly whether a magnet has a net moment or is an antiferromagnet in 124 of 135, missed measured ordered moments by 0.4 μB on average, and gave an order to 9 of 22 that really have none. Its competing phases and elements may have used any of our builds. Put on one zero, their energies agreed within 0.13 meV per atom in nine of ten, but about one magnetic run in fifty ended in another state."}, "notes": ["The moments are spins alone, and a site's is that within a sphere whose radius is about 0.4 of its atom's shortest bond. That holds only a third to three quarters of a 4d or 5d ion's spin.", "A label such as F3 counts that element's sites, in the structure's order."], "caution": "Some of these results are doubtful; see the notes after them.", "values": {"magnetic_order": "antiferromagnetic", "kind_of_order_is_decided_in_this_method": true, "net_moment_μB_per_formula_unit": 0.0, "site_moments_μB": {"Cu": [0.68, -0.68], "Ru": [0.7, -0.7], "F3": [0.08, -0.08], "F4": [0.04, -0.04]}, "list_of_orders": [{"order": "the ground state's order (spins opposed in all of the Cu–Cu pairs at 3.53 Å, half of the Cu–Ru pairs at 3.71 Å, all of the Ru–Ru pairs at 3.74 Å and all at 6.40 Å)", "energy_meV_per_magnetic_atom": -0.3}, {"order": "parallel spins", "energy_meV_per_magnetic_atom": 0}, {"order": "spins opposed in all of the Cu–Cu pairs at 3.53 Å, half of the Cu–Ru pairs at 3.71 Å, none of the Ru–Ru pairs at 3.74 Å and all at 6.40 Å", "energy_meV_per_magnetic_atom": 0.4}, {"order": "Cu opposed to Ru (spins opposed in none of the Cu–Cu pairs at 3.53 Å, all of the Cu–Ru pairs at 3.71 Å, none of the Ru–Ru pairs at 3.74 Å and none at 6.40 Å)", "energy_meV_per_magnetic_atom": 11.7}]}, "structure": {"cell": {"a": 10.068, "b": 10.604, "c": 7.036, "beta": 131.76}, "sites": [["Rb", "4e", 0, 0.3501, 0.25], ["Cu", "4a", 0, 0, 0], ["Ru", "4c", 0.25, 0.25, 0], ["F", "4e", 0, 0.0664, 0.25], ["F", "4e", 0, 0.6763, 0.25], ["F", "8f", 0.2028, 0.1105, 0.133], ["F", "8f", 0.2096, 0.1475, 0.7339]], "relaxed_in": "r²SCAN", "starting_structure": "a calculated one from the Alexandria database"}, "ground_state": {"method": "r²SCAN", "program": "dft", "energy_above_hull_meV_per_atom": 41}, "notes_on_the_results": {"notes": ["By their coarse meshes of k-points, the list's energies can be several meV off.", "The crystal's relaxation began in space group Imma with 18 atoms in the primitive cell, and didn't keep that symmetry.", "Spins are opposed in all of the Cu–Cu pairs at 3.52 Å and in none of the Cu–Ru pairs at 3.66 Å. The spins form alternating (001) layers, 2.6 Å apart.", "This is the lowest state found from 12 collinear starts. The list's distances and energies, per Cu or Ru atom, are from rougher runs with fewer k-points, on the structure to which parallel spins first relaxed. With the two compared states relaxed and with the full k-points, this state lies 4.9 meV per Cu or Ru atom below parallel spins. The list leaves out further states, from +0.5 up. In the list, the states at 0 and +11.7 are metals.", "Parallel spins gain 10.7 meV per Cu or Ru atom by a distortion that changes the crystal's symmetry, to which an opposed order led, and the comparison allows for that.", "Without a U, the gap in r²SCAN of a compound with moments on an open d shell can be several times too narrow.", "The ground state leaves out spin–orbit coupling, which is strong on Ru, and can change or remove the moments, and with them the order and any gap."]}}